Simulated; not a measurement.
{"property": "migration barrier of a dopant or an impurity", "host": "BN", "host_structure": "hexagonal", "guest": "Zr", "defect": "interstitial Zr", "charge": 2, "unpaired_electrons": 2, "choice_of_charge": "A rough first look in r²SCAN tried the charges +4, +3 and +2. This one was taken as the lowest of those over part of the gap. It needn't be the stable one at a given Fermi level.", "definition": "The highest point of the lowest path that was found on which the guest can travel without end in at least one direction, counted from the defect's lowest form (a form is a relaxed local minimum), at a fixed charge and spin. As for diffusion in equilibrium, the path needn't pass through that form, though a guest that starts there has to get out of it first. The guest may take a host atom's site while that atom stays beside it (within 3.3 Å for the lowest form, unless the path has a lower one, and about 4.7 Å on the way, or 0.3 Å more in the larger cell). It leaves out the energy to form the defect, and any trapping at others.", "method": "Plane-wave PAW DFT in our DFT code, on the host's measured lattice (Wyckoff, Crystal Structures, volume 1, 1963), with the supercell fixed and all atoms free, but for one far atom in each layer, whose two coordinates along the layer were fixed to keep the layers in register. Forms were relaxed from many starts and joined by climbing-image elastic bands, in r²SCAN at 420 eV, in 128 sites with one mean-value k-point. The search then went on from its low forms and hops in 432 sites with the Γ point. In all it took 125 relaxations and 97 bands in r²SCAN. r²SCAN's barrier is from single points on the deciding structures, at 520 eV with one mean-value k-point. HSE06's adds to each of those the change from r²SCAN to HSE06 in the 128-site cell, where both relaxed the forms and the bands. HSE06 had no search of its own. The number of unpaired electrons was held, and a path on which it changes could be lower. A charged cell has a uniform background, and no correction, which would nearly cancel in a barrier. There is no zero-point, thermal, spin–orbit or added dispersion term.", "known_errors": "Against measured barriers of interstitials, r²SCAN missed 13 in covalent semiconductors, mostly silicon, by 0.11 eV on average (at worst 0.75 too low); 5 of H, Li and He in TiO₂, SnO₂ and In₂O₃ by 0.42 eV on average (at worst 1.15 too low); and 10 loosely measured ones, most in nitrides, by 0.43 eV on average (at worst 1.15 too low). HSE06 did about as well. None was of a halogen or in HfO₂, ZrO₂ or Al₂O₃, and a measured barrier can include trapping or be along a harder direction. The search can miss a lower form or path. A second one, with other random starts and twice the effort, moved 3 of 97 barriers by over 0.1 eV. VASP, on the same structures, came within 0.02 eV of 18 r²SCAN barriers of closed-shell defects in hosts with a gap, on average, and 0.11 at worst.", "migration_barrier_eV": {"r2SCAN": 0.78, "HSE06": 0.92}, "r2SCAN_barrier_is_for_travel": "within the (0 0 1) plane", "directions": {"about": "These are r²SCAN's as relaxed, and those by extent count from form A. Directions and planes are in the conventional cell, and stand for their equivalents, which together may span more dimensions than one path does. All but the lowest had a lighter search, and so are upper bounds.", "r2SCAN_barriers_by_extent_of_travel_eV": {"within the (0 0 1) plane": 0.77}}, "path": {"about": "Structures and energies here are r²SCAN's as relaxed, before the final single points, and energies count from form A. A letter stands for all of a form's copies by symmetry, and a hop may be taken either way. Up to five of the lowest forms are listed, with those on the path. Other atoms than those named may lie well off their sites.", "forms": {"A": {"r2SCAN_energy_eV": 0.0, "is": "Zr between the sites. Nearest to the guest are 6 N at 2.41 Å and at least 6 B at 2.51 Å."}, "B": {"r2SCAN_energy_eV": 5.33, "is": "Zr between the sites, with a displaced B atom 2.3 Å from it. Nearest to the guest are 2 N at 1.97 to 1.98 Å, 1 B at 2.29 Å and 1 N at 2.34 Å."}, "C": {"r2SCAN_energy_eV": 5.38, "is": "Zr between the sites, with a displaced B atom 3.3 Å from it. Nearest to the guest are 3 N at 2.02 to 2.21 Å, 1 N at 2.42 Å and 1 B at 2.50 Å."}, "D": {"r2SCAN_energy_eV": 6.11, "is": "Zr between the sites, with a displaced B atom 2.6 Å from it. Nearest to the guest are 3 N at 1.98 to 2.03 Å."}, "E": {"r2SCAN_energy_eV": 6.15, "is": "Zr 0.9 Å from a site of B, with a displaced B atom 2.6 Å from it. Nearest to the guest are 3 N at 1.96 to 2.05 Å and 1 N at 2.43 Å."}}, "hops": [{"hop": 1, "between": ["A", "A"], "largest_moves": "Zr by 2.5 Å", "r2SCAN_energies_along_it_eV": [0.0, 0.08, 0.63, 0.77, 0.59, 0.06, 0.0], "is_the_highest": true, "its_moments_or_occupations_change_on_the_way": true}], "a_sequence_of_hops_that_repeats": [1], "at_the_highest_saddle": "Nearest to the guest are 2 N at 2.32 Å, 2 B at 2.35 Å, 4 N at 2.62 to 2.66 Å and at least 4 B at 2.82 to 2.87 Å."}, "other_spins_with_energies_over_this_lowest_form": [{"unpaired_electrons": 0, "is_a_closed_shell": true, "lowest_form_eV": {"r2SCAN_in_the_smaller_cell": 0.53}, "top_of_its_path_eV": {"r2SCAN_in_the_smaller_cell": 1.05}}], "r2SCAN_as_relaxed_by_sites_in_the_supercell_eV": {"128": 0.81, "432": 0.78, "128, for the larger cell's form and saddle": 0.8}, "structures": {"about": "The cells are the host's measured ones. The atoms are those within 4.5 Å of the guest, in Å from it, as r²SCAN relaxed them. The saddle needn't lie beside the lowest form.", "space_group": "P6_3/mmc (194)", "conventional_cell_ang": [[2.504, 0.0, 0.0], [-1.252, 2.169, 0.0], [0.0, 0.0, 6.661]], "supercell_ang": [[15.024, 0.0, 0.0], [-7.512, 13.011, 0.0], [0.0, 0.0, 19.983]], "lowest_form": ["Zr 0.00 0.00 0.00", "N 1.25 -0.72 1.93", "N -1.25 0.72 -1.93", "N 1.25 0.72 -1.93", "N -1.25 -0.72 1.93", "N 0.00 -1.44 -1.93", "N 0.00 1.44 1.93", "B 0.00 1.49 -2.02", "B 0.00 -1.49 2.02", "B 1.29 0.75 2.02", "B 1.29 -0.75 -2.02", "B -1.29 -0.75 -2.02", "B -1.29 0.75 2.02", "B 0.00 -2.92 -1.83", "B 2.53 1.46 -1.83", "B 2.53 -1.46 1.83", "B 0.00 2.92 1.83", "B -2.53 1.46 -1.83", "B -2.53 -1.46 1.83", "N 2.52 -1.45 -1.89", "N 2.52 1.45 1.89", "N -2.52 1.45 1.89", "N -2.52 -1.45 -1.89", "N 0.00 2.91 -1.89", "N 0.00 -2.91 1.89", "N 3.76 0.72 -1.77", "N 1.25 -3.61 -1.77", "N 3.76 -0.72 1.77", "N 1.25 3.61 1.77", "N -1.25 -3.61 -1.77", "N -1.25 3.61 1.77", "N 2.50 2.89 -1.77", "N 2.50 -2.89 1.77", "N -3.76 0.72 -1.77", "N -3.76 -0.72 1.77", "N -2.51 2.89 -1.77", "N -2.51 -2.89 1.77", "B 3.77 -0.72 -1.80", "B 2.51 -2.91 -1.80", "B 3.77 0.72 1.80", "B 2.51 2.91 1.80", "B -2.51 -2.91 -1.80", "B -2.51 2.91 1.80", "B -3.77 -0.72 -1.80", "B -3.77 0.72 1.80", "B 1.26 3.63 -1.80", "B 1.26 -3.63 1.80", "B -1.26 3.63 -1.80", "B -1.26 -3.63 1.80"], "highest_saddle": ["Zr 0.00 0.00 0.00", "N 0.65 -0.39 -2.19", "N -0.65 0.40 2.19", "B 0.63 -0.34 2.24", "B -0.63 0.35 -2.24", "N 0.60 -1.75 1.86", "N -0.60 1.76 -1.85", "N -1.83 -0.39 -1.89", "N 1.83 0.40 1.89", "B 1.93 0.33 -2.03", "B -1.93 -0.33 2.03", "B 0.65 -1.87 -2.07", "B -0.65 1.88 2.07", "N -1.89 -1.76 1.83", "N 1.89 1.77 -1.83", "B -0.65 -2.51 1.83", "B 0.65 2.52 -1.83", "B -1.86 -1.86 -1.92", "B 1.86 1.87 1.92", "N -0.61 -2.57 -1.98", "N 0.61 2.58 1.98", "B 1.87 -2.50 1.75", "B -1.87 2.51 -1.74", "B 3.12 -0.34 1.76", "B -3.12 0.34 -1.76", "N 3.15 -0.39 -1.91", "N -3.15 0.39 1.91", "N 1.90 -2.56 -1.92", "N -1.90 2.57 1.93", "N 3.11 -1.77 1.72", "N -3.11 1.78 -1.71", "B 3.16 -1.84 -1.89", "B -3.16 1.84 1.89", "N -0.64 -3.94 1.71", "N 0.64 3.94 -1.71", "B -3.16 -2.50 1.74", "B 3.16 2.51 -1.74", "N -3.11 -2.56 -1.78", "N 3.11 2.56 1.78", "B -0.61 -4.02 -1.85", "B 0.61 4.03 1.85"]}, "warnings_in_any_run_including_those_set_aside": {"cutoff_below_recommended": "The cutoff of 420 eV is below the recommended 500 eV.", "changed_orbitals": "An atom's p, d or f electrons moved to other orbitals or atoms between two SCF runs.", "lost_moment": "An atom or the cell lost its initial magnetic moment.", "changed_spin": "The magnetic moment of an atom or the cell changed by 0.2 Bohr magnetons between two SCF runs.", "neb_electronic_states": "The barrier may be based on energies from two different electronic states.", "barrier_in_doubt": "The path is highest at an end point, so it has no barrier, to the accuracy of force_tolerance.", "neb_end_point": "The last end point has a residual force of 0.519 eV/Å, so the barrier from this end point is underestimated."}, "run_times": ["a first look at one charge, with several r²SCAN relaxations side by side, in our DFT code (129 atoms): 351 s on 16 vCPUs (AMD EPYC).", "a stretch of the search, which is many r²SCAN relaxations and elastic bands, in our DFT code, 5 runs (129 atoms): 706 to 9,493 s each on 16 vCPUs (AMD EPYC, Intel Xeon).", "r²SCAN single point, in our DFT code, 6 runs (129 atoms): 11 to 63 s each on 16 vCPUs (AMD EPYC, Intel Xeon).", "a stretch of the search, which is many r²SCAN relaxations and elastic bands, in our DFT code, 2 runs (433 atoms): 705 to 6,185 s each on 32 vCPUs (AMD EPYC).", "r²SCAN single point, at the higher cutoff and on the finer mesh, in our DFT code, 2 runs (433 atoms): 245 to 278 s each on 16 vCPUs (AMD EPYC).", "relaxations in r²SCAN and then in HSE06, in our DFT code (129 atoms): 208 s on 16 vCPUs (AMD EPYC).", "elastic bands in r²SCAN and then in HSE06, with their ends' relaxations, in our DFT code (129 atoms): 2,514 s on 16 vCPUs (AMD EPYC).", "HSE06 single point, in our DFT code (129 atoms): 133 s on 16 vCPUs (AMD EPYC)."]}